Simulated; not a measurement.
{"subject": "Segregation of S in place of Si to the metastable form of the coincidence interface of tetragonal MoSi2(110) with O-terminated α-quartz SiO2(0001)", "series": ["Guests in place of Si at the metastable form of the coincidence interface of tetragonal MoSi2(110) with O-terminated α-quartz SiO2(0001), in which the guest changes", "S in place of Si at the interfaces of MoSi2 (C11b), in which the other material or the faces that meet changes"], "method": "Plane-wave PAW r²SCAN, at a cutoff of 540 eV, with no spin–orbit coupling, zero-point energy or entropy. The periodic cell has 260 sites and one guest for every 1.59 nm² of the interface, 13.6 Å from its images. Its size is fixed, and its second interface, whose atoms are held, is 11.6 Å away across the MoSi2. The learned potential PET-MAD proposed forms at the interface from 94 starts. r²SCAN relaxed 7 of those forms, mostly the likeliest to be lowest. The perfect crystal, in a cell of 81 sites, was searched likewise. Throughout, the perfect crystal included, the guest replaces one Si atom. It may prefer another sort of site, which isn't compared here. A guest beside a vacancy wasn't tried, and a large one may lie lower there. Nor was it tried on the sites of the SiO2 or inside that, where it may lie lower. Relaxations ran to 0.015 eV/Å, looser than the program's default, on 2 k-points with a Gaussian smearing of 0.25 eV. Each energy is a single point on 16 k-points, at a smearing of 0.15 eV, with a search for lower electronic states, extrapolated to no smearing. In those the program solves a few k-points and interpolates to the rest, which isn't its default, and the search's trials take a coarser mesh. The other cells' meshes are about as dense. The other methods are such single points on r²SCAN's lowest structures, scaled to their own volume of MoSi2: PBEsol (510 eV, lengths × 0.9978) and RPBE (510 eV, lengths × 1.0101). Neighbours are an element's atoms up to 1.25 times as far as its nearest. A segregation energy is a form's energy less that of the guest's lowest form in the perfect crystal, so a negative one means that the interface binds it. The perfect crystal's lowest form was also relaxed in r²SCAN in a cell of 432 sites. That changes its lowest energy by -0.15 eV in r²SCAN, -0.11 eV in PBEsol and -0.08 eV in RPBE, and the segregation energies count from there. Whether the guest would dissolve or precipitate isn't tested.", "known_errors": "In our tests on 6 cases at interfaces, twice the area moved the lowest segregation energy by 0.04 eV on average (8% of the mean size, and at most 0.11 eV), and the change in the work of separation by 0.07 eV on average (8% of the mean size, and at most 0.18 eV). Harder searches on other potentials found a form over 0.05 eV lower, in the bulk or at the interface, in none of 20 random cases, and on the faces in 4 of 20. None of those tests had a compound wire or SiO2. In MoSi2 and WSi2 a defect's energy can converge slowly with the cell's size. So a weak binding's sign may differ at a lower coverage. ", "lab_check": "Too few measurements could be compared to pass or fail our segregation energies at interfaces. Against the only one, a loosely measured enthalpy at Al's interface with Al₂O₃, r²SCAN bound the guest too weakly, by 57% of the measured size.", "clean_interface": {"method": "r²SCAN", "surface_cells_of_wire_and_partner": [9, 7], "angle_between_their_shortest_lattice_vectors_deg": 19.0, "wire_strain_percent": 0, "partner_principal_strains_percent": [4.4, 4.0], "wire_thickness_A": 11.6, "partner_thickness_A": 11.4, "wire_atoms_in_a_full_layer": 27, "wire_atoms_added_at_the_interface": 6, "wires_outer_layers": [{"atoms": 6, "spacing_from_the_partners_first_layer_A": 0.78}, {"atoms": 27, "spacing_from_the_partners_first_layer_A": 2.94}], "pairs_across_the_interface": {"Mo-O": {"shortest_A": 1.95, "within_2.64_A": {"pairs_per_nm2": 1.3, "mean_A": 2.05}}, "Mo-Si": {"shortest_A": 3.42}, "Si-O": {"shortest_A": 1.62, "within_2.12_A": {"pairs_per_nm2": 7.5, "mean_A": 1.64}}, "Si-Si": {"shortest_A": 2.99}}, "work_of_separation_J_m2": 5.2, "parted_face": "The faces keep the interface's own arrangement or number of atoms, so they aren't both perfect.", "work_of_adhesion_against_a_perfect_face_J_m2": 4.78, "work_of_parting_one_layer_within_the_wire_J_m2": 3.61, "bonds_that_the_partners_bare_face_formed_A": {"O-O": [1.46, 1.46, 1.59, 1.61, 1.62]}, "partner": "Every layer of it has distorted, by 0.37 to 0.95 Å.", "found_by": "learned potentials' searches over translations and the number of the wire's formula units, with the lowest forms relaxed in r²SCAN. The orientation and termination were chosen, and the interface was kept sharp.", "antisites": "The clean interface already has Mo near a site of the crystal's Si (1.1 Å from the plane). Sites here are named by their atoms in the clean cell. So a guest or vacancy in such an atom's place is really on the other sublattice, and its binding includes that antisite's removal, while the other element in its place restores the crystal's order."}, "doubts": ["Some of these results are doubtful; see the notes after them."], "in_the_perfect_crystal": [{"form": "in place of Si", "r²SCAN": {"site_without_the_guest": {"neighbours": "9 Si at a mean 2.88 Å and 5 Mo at a mean 2.60 Å", "Voronoi_volume_A3": 13.4}, "guest_to_neighbours_A": {"Mo": [2.54, 2.54, 2.54, 2.54, 2.64], "Si": [2.62, 2.72, 2.72, 2.72, 2.72, 3.22, 3.22, 3.22, 3.22]}, "guest_Voronoi_volume_A3": 13.6, "largest_move_of_the_host_A": 0.09, "guest_Bader_charge_e": -0.89}}], "at_the_interface": [{"form": "in place of Si, 1.4 Å from the plane (the roomiest site)", "such_places_per_nm2": 0.63, "r²SCAN": {"site_without_the_guest": {"neighbours": "5 Mo at a mean 2.63 Å, 5 Si at a mean 2.87 Å and 2 O at a mean 3.62 Å", "Voronoi_volume_A3": 18.1}, "guest_off_that_site_A": 0.91, "guest_to_neighbours_A": {"Mo": [2.3, 2.32, 2.41, 2.61], "O": [2.98, 3.53], "Si": [3.11, 3.35, 3.41, 3.51, 3.54, 3.69, 3.74, 3.74, 3.76, 3.86]}, "guest_Voronoi_volume_A3": 20.5, "largest_move_of_the_host_A": 0.53, "guest_Bader_charge_e": -0.89, "segregation_energy_eV": -2.49}}, {"form": "off its site, 0.5 Å from the plane, with one Si site left empty 1.6 Å away", "such_places_per_nm2": 0.63, "r²SCAN": {"site_without_the_guest": {"neighbours": "6 Si at a mean 2.72 Å, 4 Mo at a mean 2.60 Å and 3 O at a mean 3.55 Å", "Voronoi_volume_A3": 15.9}, "guest_off_that_site_A": 1.63, "guest_to_neighbours_A": {"Si": [2.2, 2.41], "Mo": [2.47, 2.73], "O": [2.95, 3.09, 3.23, 3.33, 3.58]}, "guest_Voronoi_volume_A3": 19.5, "largest_move_of_the_host_A": 0.44, "guest_Bader_charge_e": -1.23, "segregation_energy_eV": -2.33}}, {"form": "off its site, on the plane, with one Si site left empty 2.1 Å away", "such_places_per_nm2": 0.63, "r²SCAN": {"site_without_the_guest": {"neighbours": "4 Si at a mean 2.61 Å, 4 Mo at a mean 2.62 Å and 2 O at a mean 3.66 Å", "Voronoi_volume_A3": 16.7}, "guest_off_that_site_A": 2.12, "guest_to_neighbours_A": {"Si": [2.17, 2.4], "Mo": [2.71, 2.75], "O": [2.89, 3.01, 3.15, 3.6]}, "guest_Voronoi_volume_A3": 21.7, "largest_move_of_the_host_A": 0.47, "guest_Bader_charge_e": -1.23, "segregation_energy_eV": -2.27}}, {"form": "off its site, 0.2 Å from the plane, with one Si site left empty 1.8 Å away", "such_places_per_nm2": 0.63, "r²SCAN": {"site_without_the_guest": {"neighbours": "5 Si at a mean 2.65 Å, 4 Mo at a mean 2.60 Å and 2 O at a mean 3.52 Å", "Voronoi_volume_A3": 16.3}, "guest_off_that_site_A": 1.82, "guest_to_neighbours_A": {"Si": [2.29, 2.29], "Mo": [2.67, 2.75], "O": [2.9, 3.06, 3.16, 3.57]}, "guest_Voronoi_volume_A3": 20.8, "largest_move_of_the_host_A": 0.52, "guest_Bader_charge_e": -1.2, "segregation_energy_eV": -2.18}}, {"form": "off its site, on the plane, with one Si site left empty 3.1 Å away", "such_places_per_nm2": 0.63, "r²SCAN": {"site_without_the_guest": {"neighbours": "2 O at a mean 1.65 Å", "Voronoi_volume_A3": 15.4}, "guest_off_that_site_A": 3.15, "guest_to_neighbours_A": {"Si": [2.2, 2.26], "Mo": [2.77, 2.91], "O": [3.01, 3.03, 3.31, 3.37, 3.5]}, "guest_Voronoi_volume_A3": 20.7, "largest_move_of_the_host_A": 0.88, "guest_Bader_charge_e": -1.23, "segregation_energy_eV": -2.17}}, {"form": "in place of Si, 0.8 Å from the plane", "such_places_per_nm2": 0.63, "r²SCAN": {"site_without_the_guest": {"neighbours": "5 Mo at a mean 2.66 Å, 4 Si at a mean 2.75 Å and 2 O at a mean 3.60 Å", "Voronoi_volume_A3": 17.6}, "guest_off_that_site_A": 1.15, "guest_to_neighbours_A": {"Mo": [2.28, 2.43, 2.52], "O": [2.92, 3.41, 3.64]}, "guest_Voronoi_volume_A3": 21.2, "largest_move_of_the_host_A": 0.43, "guest_Bader_charge_e": -0.78, "segregation_energy_eV": -1.7}}], "lowest_form": {"segregation_energy_eV": {"r²SCAN": -2.49, "PBEsol": -2.05, "RPBE": -2.39}, "agreement": "The methods agree on the sign. In r²SCAN, PBEsol and RPBE the interface binds the guest. They span 0.44 eV, or 18% of the largest."}, "cohesion": {"method": "The cell is parted between its two materials by 13 Å of vacuum, with a dipole correction, and relaxed. The change in the work of separation is the guest's energy on the faces less that in its lowest form at the interface (Rice and Wang's measure), so a positive one strengthens it and a negative one embrittles it. This is ideal brittle parting, with no plasticity, and it matters only as far as the guest gathers there. r²SCAN relaxed 5 of the potential's forms on the faces. The two materials stay joined at the cell's second interface.", "lab_check": "This sort missed its lab check, of the sign of a guest's effect on adhesion. With the guest in the lowest form that counted on either face, r²SCAN (in some cases r²SCAN+rVV10) had the right sign in 12 of 13 cases where it lowers a measured adhesion, and in 6 of 11 where it raises one (3 of 11 before we found values on oxides' faces unsound, and stopped counting them). With the guest kept on the wire's face those were 9 of 13 and 9 of 11. Most of the measurements are loose, and a bare face can be far more reactive than a real one.", "doubts": ["The bare oxygen-rich face is far more reactive than a real one, and the lowest way of pairing its oxygens wasn't searched for.", "Some of these results are doubtful; see the notes after them."], "with_the_guest_on_the_face_of_the_wire": {"form": "in the outermost plane of the face of MoSi2, with one Si site left empty 3.2 Å away", "r²SCAN": {"site_without_the_guest": {"neighbours": "2 Si at a mean 2.33 Å and 2 Mo at a mean 2.84 Å"}, "guest_off_that_site_A": 3.17, "guest_to_neighbours_A": {"Mo": [2.25, 2.49], "Si": [3.02, 3.43, 3.75]}, "largest_move_of_the_host_A": 0.37, "guest_Bader_charge_e": -0.7, "change_in_work_function_eV": 0.01, "segregation_energy_eV": -4.04}, "change_in_work_of_separation_eV_per_guest": {"r²SCAN": -1.55, "PBEsol": -1.6, "RPBE": -1.45}, "at_this_coverage": {"r²SCAN": {"J_m2": -0.16, "percent_of_the_clean_work": -3.0}}, "agreement": "The methods agree on the sign. In r²SCAN, PBEsol and RPBE it lowers the work of this parting, which may not be the easiest. They span 0.15 eV, or 9% of the largest."}, "with_the_guest_on_the_face_of_the_other_material": "No value is given. That parting may be the easier one.", "notes_on_the_results": {"doubts": ["In r²SCAN, PBEsol and RPBE, on the faces, the cell without the guest is magnetic, and the guest can change its moments.", "The clean MoSi2 parts more easily within itself, so this isn't where the joint would break, and its own atoms may also gain by staying on the other face.", "So its faces are metastable, and the value of a guest that disturbs them is unsure by up to about 1.0 eV."]}}, "structure": {"about": "The lowest form at the interface, relaxed in r²SCAN, in Å, from the guest outwards. The interface is normal to z.", "cell": [[13.552, 0.0, 0.0], [6.744, 11.755, 0.0], [-0.349, -0.021, 22.942]], "atoms": "S 0.00 0.00 0.00; Mo 1.90 0.92 0.91; Mo 1.42 -1.78 -0.44; Mo -0.87 2.24 -0.21; Mo 0.24 0.20 -2.59; O -0.85 2.16 1.88; Si -0.94 -2.93 -0.41; Si -3.23 0.84 -0.24; Si -2.00 -1.10 -2.54; Si -1.98 1.49 -2.49; O 2.24 0.39 2.70; Si 0.27 -2.42 -2.57; Si 3.64 -0.54 -0.34; Si 0.26 2.77 -2.50; Si 1.48 3.43 -0.26; Si 2.50 -1.12 -2.57; Mo -3.27 -1.82 -0.37; Si 2.51 1.49 -2.52; Si -3.81 -1.02 1.82; Mo 3.79 2.13 -0.26; O -2.86 -1.36 3.11; Si -1.34 2.87 3.21; Si 1.45 -4.34 -0.31; Si -3.12 3.41 -0.32; Si 2.91 -0.76 3.63; Si 3.61 -3.14 -0.31; Si -0.85 4.77 -0.36; Si -0.84 -0.46 -4.83; O -1.82 -3.80 2.57; O 1.74 -1.62 4.35; Mo -2.01 -3.76 -2.53; Mo -4.26 0.19 -2.57; O 3.89 -1.72 2.76; Si 1.38 0.84 -4.81; Si -2.17 -2.68 3.74; O -0.84 -2.23 4.50; Si -0.63 -4.72 1.84; O -2.44 1.96 4.04; Mo 2.54 -3.75 -2.59; Mo -1.99 4.09 -2.56; O -0.07 3.18 4.20; Mo 1.40 -1.78 -4.81; Mo -3.10 -4.31 0.30; Mo -0.86 2.14 -4.82; O 0.63 -4.56 2.86; Mo 4.77 0.19 -2.58; Mo 2.53 4.09 -2.56; Si -5.46 -0.45 -0.40; O -2.05 4.30 2.83; Si -4.27 -2.44 -2.58; Si 0.29 -5.04 -2.57; Si 0.48 -1.81 5.35; Mo -0.85 -5.60 -0.37; Si -4.26 2.79 -2.57; O -5.15 -0.38 2.50; Si -3.12 0.84 -4.81; Si -0.87 -3.09 -4.84; Mo -5.40 2.15 -0.44; Si 5.07 2.25 1.82; Si 5.20 -2.15 1.87; Si 4.78 -2.44 -2.57; Mo -3.11 -1.78 -4.80; Si 0.26 5.40 -2.61; Si 5.95 0.75 -0.41; Si 3.69 4.80 -0.38; Si 3.67 -0.45 -4.84; O 3.84 -0.04 4.73; Si 1.39 3.45 -4.84; Si 4.79 2.80 -2.56; O 0.19 -0.41 6.12; Si -5.45 -3.09 -0.33; Si -3.08 5.14 1.89; O 2.58 3.46 4.63; Si 1.10 3.35 5.29; Mo 3.65 2.13 -4.85; Si 1.76 5.87 1.98; O 4.70 3.16 3.11; Si -3.76 1.86 4.98; O 3.02 5.21 2.77; O -3.26 -3.40 4.70; Si 1.42 -4.39 -4.83; O 1.17 2.07 6.27; Si -3.11 3.45 -4.85; O -5.11 1.67 4.09; Si 3.67 -3.10 -4.82; Si 3.74 4.24 3.84; Si -0.89 4.73 -4.87; Si 1.62 -5.56 3.70; Si -6.10 0.66 3.32; Si 6.01 3.57 -0.28; O 2.81 -4.69 4.37; O 6.45 1.48 2.33; Si -4.21 -5.03 -2.55; O -3.66 0.59 6.01; Mo 0.28 0.16 -7.05; Si -6.52 -1.13 -2.62; O 0.76 -3.00 6.42; Si 0.63 0.80 7.11; Si -3.10 -4.38 -4.86; Si -5.36 -0.47 -4.86; Si -2.02 -1.16 -7.04; Mo -0.85 -5.70 -4.81; Si 2.52 -1.24 -6.98; Mo -5.39 2.14 -4.82; Si -1.98 1.49 -7.13; Si 0.25 -2.43 -7.16; Si 5.30 0.05 5.41; Si 7.05 1.51 -2.59; Si 4.76 5.43 -2.60; Si 5.89 0.83 -4.85; Si 3.62 4.75 -4.86; Si 2.49 1.59 -7.12; O -3.94 3.25 5.78; Si 0.25 2.79 -7.19; O 0.84 4.74 6.10; Mo -5.30 -5.69 -0.36; O 6.49 -0.19 4.32; Si -5.37 -3.09 -4.83; Mo -7.70 -1.80 -0.39; Si -4.64 -3.27 5.54; Mo -6.52 -3.75 -2.60; O -0.67 1.31 7.94; O -4.64 -1.88 6.34; Si -4.08 -0.55 7.08; O 4.16 -3.40 6.19; O -5.96 -3.25 4.59; Mo -1.97 -3.74 -7.04; Mo -4.26 0.18 -7.03; O 5.46 1.54 5.98; O 1.80 0.25 8.10; O -0.86 -5.11 6.53; Mo 2.55 -3.74 -7.04; Si 5.90 3.45 -4.83; O -2.75 -0.99 7.90; Si -0.04 -4.02 7.40; O 4.71 5.16 4.75; Mo -1.99 4.11 -7.11; Mo 7.03 4.12 -2.59; O 5.41 -1.08 6.56; O -2.03 3.58 7.52; Mo 2.52 4.13 -7.09; Mo 4.80 0.17 -7.16; Si -4.23 -2.45 -7.15; Si 0.24 -5.05 -7.03; O -5.99 -5.41 3.16; Si -4.25 2.77 -7.12; Si -3.37 4.25 6.91; Si -7.59 -4.42 -0.32; O -7.72 -3.37 2.72; O -1.13 -3.15 8.24; Si 0.27 5.42 -7.11; Si 4.81 -2.43 -7.16; Si -6.93 -4.26 3.80; Si 4.72 -2.35 7.28; O 3.42 -1.89 8.10; O -2.96 5.69 6.34; Si 4.76 2.82 -7.15; Si -1.30 2.64 8.61; Si -1.00 -0.45 -9.13; Mo -5.36 -5.70 -4.83; Mo -7.65 -1.76 -4.84; O -4.77 -4.58 6.46; O 4.15 3.01 7.71; Si 1.38 5.84 7.15; Si -2.07 -2.02 8.94; Si 2.59 -0.84 9.01; Si 3.01 -0.09 -8.94; Si 8.15 4.75 -0.34; Si 5.62 2.65 7.13; Mo -0.88 2.14 -9.31; O -5.28 -0.02 8.03; Mo 1.39 -1.89 -9.33; O 1.05 -4.81 8.31; Si -4.24 -5.02 -7.13; Si -6.52 -1.15 -7.10; Si 6.06 5.31 5.64; O 2.62 5.22 7.96; O -0.08 3.50 9.26; O 6.27 4.00 6.54; Mo -3.15 -1.80 -9.27; Si -7.62 -4.39 -4.86; O -1.09 -1.17 9.93; Si 7.05 1.51 -7.08; O 1.49 -1.72 9.85; Si -3.15 0.77 -9.60; Si 4.80 5.43 -7.13; Si 1.39 -4.39 -9.09; Si -0.94 -3.05 -9.71; O -2.43 2.24 9.69; Mo 3.61 2.21 -9.34; Si 3.53 4.12 8.72; Mo -6.51 -3.72 -7.03; O 7.41 5.45 4.77; Si 1.39 3.61 -9.67; Si -8.76 -5.06 -2.57; O -8.04 -5.01 4.68; O 2.56 3.33 9.73; Si 8.15 4.75 -4.85; Si -3.17 3.35 -9.55; Si 1.21 1.22 -10.48; O 3.67 -0.12 9.97; O -3.26 -2.72 9.76; Si -5.34 -0.43 -9.20; Si -0.86 4.77 -9.53; Si 3.61 -3.07 -9.59; O 9.07 5.09 2.76; Mo 7.04 4.12 -7.04; O 6.62 2.08 8.24; Mo -5.38 2.13 -9.23; Si 1.09 3.21 10.35; Si 0.21 -1.54 10.81; Si -6.12 0.94 9.04; Mo -0.77 -5.65 -9.37; O 1.02 -0.44 -10.97; O 0.90 1.69 10.87; Si 3.67 4.76 -9.26; Si 9.29 5.40 -2.57; Si 5.94 1.00 -9.38; Si -3.09 -4.49 -9.77; O -5.03 1.68 9.97; Si -5.37 -3.00 -9.57; Mo -9.86 -5.74 -0.36; O 0.18 -2.75 -11.12; Mo 3.63 -5.67 -9.31; Si -3.65 1.99 10.71; O 4.75 4.88 9.42; O -7.70 -3.04 8.20; O -2.87 0.77 -11.29; O 6.35 0.11 9.91; O -6.63 -5.47 8.07; O 3.01 -5.71 9.87; O -5.67 -3.76 9.75; Si -9.48 -4.79 5.39; Si 5.05 -0.18 10.83; Si 5.97 3.50 -9.79; Si -4.40 -3.40 10.67; Mo -5.39 -5.62 -9.23; O 5.18 0.96 -10.92; O 1.29 4.21 -11.31; Si -7.03 -4.24 9.05; O -4.58 -2.37 -11.09; O -3.57 3.27 -11.24; Mo -7.60 -1.83 -9.41; O -1.83 5.35 -10.97; O 3.70 -4.18 -11.01; Mo -9.88 -5.70 -4.82; Si -8.78 -5.06 -7.12; Si -7.52 -4.33 -9.18; O -0.67 -5.62 -11.37; O 5.61 -1.56 -11.34; O -3.43 -4.63 -11.45; O 8.99 4.52 7.97; Si 9.31 5.40 -7.08; Si 5.87 4.86 10.60; Si 8.20 4.67 -9.19; O 5.70 3.48 11.46; O 7.34 4.90 9.91; Si 8.45 5.62 9.02; O -8.12 -4.71 10.15; Si -9.42 -5.25 10.92"}, "notes_on_the_results": {"doubts": ["The clean interface is only metastable. ", "In r²SCAN, at the interface, the cell without the guest is magnetic, which may be an artefact."]}, "run_times": ["relaxations with the learned potential PET-MAD, which propose the guest's sites, 3 runs (81 to 260 atoms): 40 to 1,245 s each on 16 vCPUs (AMD EPYC, Intel Xeon).", "r²SCAN relaxation, 3 runs (81 atoms): 43 to 54 s each on 8 vCPUs (AMD EPYC).", "r²SCAN single point, with a search for lower electronic states, in the DFT code, 4 runs (81 atoms): 231 to 268 s each on 8 vCPUs (AMD EPYC).", "PBEsol stresses of the perfect crystal, for its lattice, in the DFT code (3 atoms): 20 s on 16 vCPUs (AMD EPYC).", "PBEsol single point, with a search for lower electronic states, in the DFT code, 4 runs (81 atoms): 78 to 290 s each on 8 vCPUs (AMD EPYC, Intel Xeon).", "RPBE stresses of the perfect crystal, for its lattice, in the DFT code (3 atoms): 19 s on 16 vCPUs (AMD EPYC).", "RPBE single point, with a search for lower electronic states, in the DFT code, 4 runs (81 atoms): 99 to 173 s each on 8 vCPUs (AMD EPYC).", "r²SCAN relaxation, 15 runs (260 atoms): 212 to 2,089 s each on 16 vCPUs (AMD EPYC, Intel Xeon).", "r²SCAN single point, with a search for lower electronic states, in the DFT code, 4 runs (260 atoms): 65 to 262 s each on one H200.", "r²SCAN relaxation, 6 runs (260 to 432 atoms): 17 to 56 s each on one H100.", "r²SCAN single point, with a search for lower electronic states, in the DFT code, 8 runs (260 to 432 atoms): 57 to 395 s each on one H100.", "PBEsol single point, with a search for lower electronic states, in the DFT code, 5 runs (260 to 432 atoms): 21 to 174 s each on one H100.", "PBEsol single point, with a search for lower electronic states, in the DFT code, 2 runs (260 atoms): 39 to 122 s each on one H200.", "RPBE single point, with a search for lower electronic states, in the DFT code, 5 runs (260 to 432 atoms): 19 to 146 s each on one H100.", "RPBE single point, with a search for lower electronic states, in the DFT code, 2 runs (260 atoms): 56 to 138 s each on one H200.", "rev-vdW-DF2 stresses of the perfect crystal, for its lattice, in the DFT code (3 atoms): 36 s on 16 vCPUs (Intel Xeon).", "rev-vdW-DF2 single point, with a search for lower electronic states, in the DFT code, 2 runs (81 atoms): 99 to 112 s each on 8 vCPUs (AMD EPYC).", "rev-vdW-DF2 single point, with a search for lower electronic states, in the DFT code, 2 runs (432 atoms): 23 to 34 s each on one H100."]}